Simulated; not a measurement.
{"material": "Al₀.₁₂₅Ga₀.₈₇₅As/Ge₀.₉₃₇₅Sn₀.₀₆₂₅ on Al₀.₁₂₅Ga₀.₈₇₅As(110)", "family": "junctions between semiconductors of different families", "design": {"substrate": "Al0.125Ga0.875As", "face": "110", "first": "Al0.125Ga0.875As", "second": "Ge0.9375Sn0.0625"}, "junction": "Al₀.₁₂₅Ga₀.₈₇₅As/Ge₀.₉₃₇₅Sn₀.₀₆₂₅ on Al₀.₁₂₅Ga₀.₈₇₅As(110)", "substrate": "Al0.125Ga0.875As", "face": "110", "method": "VASP. Each layer is strained to the substrate's lattice and relaxed in r²SCAN+rVV10. Its band edges are HSE06's, plus the shift that spin–orbit coupling gives the valence edge in r²SCAN. A superlattice of the two, relaxed in r²SCAN, lines them up. An alloy's conduction edge is the centre of its lowest unfolded valley. Its valence edge comes from the centre of its cell's three top levels, split again by the standard three-band formula, with its parents' calculated splitting under this strain and the cell's own strength of spin–orbit coupling.", "check_against_measurements": {"summary": "Against 14 measured junctions between families, the barrier for holes missed by 0.38 eV on average and by up to 0.75. Ten have germanium or its tin alloy as one side, six of them from one laboratory, and all ten steps came out too large in size. Only two join a III–V to a II–VI, and both came out about 0.2 eV too small. The other two, with silicon and copper chloride, came out 0.6 eV too small, and silicon-rich layers were left out of these rules after that was seen. Ten were measured on (001), where the offset depends on the interface's make-up, and all were calculated on (110). Barriers for electrons missed by 0.34 on average, their changes were no better than predicting none, and the gaps weren't scored.", "properties": {"barrier for holes": {"bar": "missed, with values 0.38 eV off on average against a bar of 0.34, though its error in a change is 0.17 where predicting no change has 0.49", "least_change_taken_as_resolved": "0.65 eV"}}, "failed": {"barrier for electrons": "an error in a change of 0.34 eV, against a bar of 0.17 and 0.33 for predicting no change"}}, "limits": "The atoms are at rest and the interfaces abrupt. Each layer is taken as coherent and uniform, whether or not it could be grown so. This method's gaps are mostly too small, by up to about 0.3 eV in cubic III–V compounds, 0.5 in cubic II–VI ones and 0.9 in ZnO, so it can close a narrow gap that is really open. Real interfaces between families mix and dope each other, which is left out. Against the centre of the top levels in cells of 256 atoms, in r²SCAN without spin–orbit coupling, an alloy's valence edge was mostly within 0.04 eV, but up to 0.12 too low in alloys of very unlike anions, whose highest, partly localised level lay up to 0.18 above it. The small cell also mixes the valleys, so the conduction edge can lie 0.3 eV above the cell's lowest level, and is then uncertain by about 0.1.", "definition": "A barrier is the step in energy that a carrier meets in passing from the first layer into the second, as the mean of the superlattice's two interfaces. For electrons it is the second layer's conduction edge less the first's, and for holes the first layer's valence edge less the second's.", "barriers_eV": {"HSE06": {"electrons": -0.132, "holes": -0.819}, "HSE06 with spin–orbit coupling": {"electrons": -0.132, "holes": -0.816}}, "alignment_as_calculated": "of type I, with both carriers in the second layer, though its smaller barrier is near enough to zero for the method's error to change the type", "first_layer": {"material": "Al0.125Ga0.875As", "cell": "one special quasirandom structure of 32 atoms", "unstrained_a_by_Vegards_law_A": 5.653, "mean_strain_in_plane_percent": 0.0, "strain_along_growth_axis_percent": -0.02, "mean_tensile_stress_in_plane_GPa": -0.0, "mean_bond_lengths_A": {"Al–As": 2.447, "Ga–As": 2.448}, "band_gap_eV": {"HSE06": 1.542, "HSE06 with spin–orbit coupling": 1.436}, "HSE06_valleys_above_conduction_edge_eV": {"Γ": [0.0], "L": [0.32, 0.32, 0.32, 0.32], "Δ": [0.5, 0.5, 0.5], "X": [0.52, 0.52, 0.51]}, "splitting_of_top_two_valence_bands_from_its_parents_under_this_strain_eV": 0.0, "small_cells_own_highest_level_above_the_valence_edge_eV": 0.001, "structure_before_relaxing": {"cell_A": [[7.995, 0.0, 0.0], [0.0, 11.306, 0.0], [0.0, 0.0, 7.995]], "symbols": ["Al", "As", "Ga", "As", "Ga", "As", "Al", "As", "Ga", "As", "Ga", "As", "Ga", "As", "Ga", "As", "Ga", "As", "Ga", "As", "Ga", "As", "Ga", "As", "Ga", "As", "Ga", "As", "Ga", "As", "Ga", "As"], "positions_A": [[0.0, 0.0, 0.999], [0.0, 1.413, 2.998], [1.999, 2.826, 2.998], [1.999, 4.24, 0.999], [0.0, 0.0, 4.997], [0.0, 1.413, 6.995], [1.999, 2.826, 6.995], [1.999, 4.24, 4.997], [0.0, 5.653, 0.999], [0.0, 7.066, 2.998], [1.999, 8.48, 2.998], [1.999, 9.893, 0.999], [0.0, 5.653, 4.997], [0.0, 7.066, 6.995], [1.999, 8.48, 6.995], [1.999, 9.893, 4.997], [3.997, 0.0, 0.999], [3.997, 1.413, 2.998], [5.996, 2.826, 2.998], [5.996, 4.24, 0.999], [3.997, 0.0, 4.997], [3.997, 1.413, 6.995], [5.996, 2.826, 6.995], [5.996, 4.24, 4.997], [3.997, 5.653, 0.999], [3.997, 7.066, 2.998], [5.996, 8.48, 2.998], [5.996, 9.893, 0.999], [3.997, 5.653, 4.997], [3.997, 7.066, 6.995], [5.996, 8.48, 6.995], [5.996, 9.893, 4.997]]}, "structure_after_relaxing": {"cell_A": [[7.995, 0.0, 0.0], [0.0, 11.306, 0.0], [0.0, 0.0, 7.993]], "symbols": ["Al", "As", "Ga", "As", "Ga", "As", "Al", "As", "Ga", "As", "Ga", "As", "Ga", "As", "Ga", "As", "Ga", "As", "Ga", "As", "Ga", "As", "Ga", "As", "Ga", "As", "Ga", "As", "Ga", "As", "Ga", "As"], "positions_A": [[-0.002, -0.0, 0.998], [0.0, 1.414, 2.996], [1.999, 2.831, 3.0], [1.999, 4.24, 0.998], [-0.001, 0.001, 4.995], [0.001, 1.414, 6.995], [1.998, 2.828, 6.992], [2.0, 4.242, 4.997], [-0.0, 5.654, 1.002], [-0.001, 7.068, 2.997], [2.001, 8.478, 2.997], [1.997, 9.893, 0.999], [0.0, 5.655, 4.994], [0.0, 7.066, 6.994], [2.001, 8.478, 6.994], [1.999, 9.893, 4.996], [3.999, -0.005, 0.999], [3.997, 1.413, 2.997], [5.996, 2.828, 3.0], [5.996, 4.239, 1.0], [3.999, -0.002, 4.996], [3.995, 1.413, 6.994], [5.995, 2.825, 6.992], [5.995, 4.242, 4.996], [3.997, 5.654, 1.001], [3.999, 7.067, 2.999], [5.994, 8.478, 2.997], [5.998, 9.891, 1.0], [3.998, 5.655, 4.993], [3.997, 7.064, 6.993], [5.994, 8.478, 6.994], [5.996, 9.891, 4.995]]}}, "second_layer": {"material": "Ge0.9375Sn0.0625", "cell": "one special quasirandom structure of 32 atoms", "unstrained_a_by_Vegards_law_A": 5.705, "mean_strain_in_plane_percent": -0.91, "strain_along_growth_axis_percent": 0.56, "mean_tensile_stress_in_plane_GPa": -1.7, "mean_bond_lengths_A": {"Ge–Ge": 2.445, "Ge–Sn": 2.569}, "band_gap_eV": {"HSE06": 0.591, "HSE06 with spin–orbit coupling": 0.487}, "HSE06_valleys_above_conduction_edge_eV": {"L": [0.16, 0.17, 0.0, 0.01], "Γ": [0.05], "Δ": [0.36, 0.36, 0.26], "X": [0.48, 0.53, 0.35]}, "splitting_of_top_two_valence_bands_from_its_parents_under_this_strain_eV": 0.072, "small_cells_own_highest_level_above_the_valence_edge_eV": 0.0, "structure_before_relaxing": {"cell_A": [[7.995, 0.0, 0.0], [0.0, 11.306, 0.0], [0.0, 0.0, 8.113]], "symbols": ["Ge", "Ge", "Ge", "Ge", "Ge", "Ge", "Ge", "Ge", "Ge", "Ge", "Ge", "Ge", "Ge", "Sn", "Ge", "Ge", "Ge", "Ge", "Ge", "Ge", "Ge", "Ge", "Ge", "Ge", "Ge", "Ge", "Ge", "Ge", "Ge", "Ge", "Ge", "Sn"], "positions_A": [[0.0, 0.0, 1.014], [0.0, 1.413, 3.042], [1.999, 2.826, 3.042], [1.999, 4.24, 1.014], [0.0, 0.0, 5.07], [0.0, 1.413, 7.098], [1.999, 2.826, 7.098], [1.999, 4.24, 5.07], [0.0, 5.653, 1.014], [0.0, 7.066, 3.042], [1.999, 8.48, 3.042], [1.999, 9.893, 1.014], [0.0, 5.653, 5.07], [0.0, 7.066, 7.098], [1.999, 8.48, 7.098], [1.999, 9.893, 5.07], [3.997, 0.0, 1.014], [3.997, 1.413, 3.042], [5.996, 2.826, 3.042], [5.996, 4.24, 1.014], [3.997, 0.0, 5.07], [3.997, 1.413, 7.098], [5.996, 2.826, 7.098], [5.996, 4.24, 5.07], [3.997, 5.653, 1.014], [3.997, 7.066, 3.042], [5.996, 8.48, 3.042], [5.996, 9.893, 1.014], [3.997, 5.653, 5.07], [3.997, 7.066, 7.098], [5.996, 8.48, 7.098], [5.996, 9.893, 5.07]]}, "structure_after_relaxing": {"cell_A": [[7.995, 0.0, 0.0], [0.0, 11.306, 0.0], [0.0, 0.0, 8.114]], "symbols": ["Ge", "Ge", "Ge", "Ge", "Ge", "Ge", "Ge", "Ge", "Ge", "Ge", "Ge", "Ge", "Ge", "Sn", "Ge", "Ge", "Ge", "Ge", "Ge", "Ge", "Ge", "Ge", "Ge", "Ge", "Ge", "Ge", "Ge", "Ge", "Ge", "Ge", "Ge", "Sn"], "positions_A": [[0.003, 0.004, 1.015], [0.017, 1.43, 3.029], [2.016, 2.832, 3.027], [2.012, 4.209, 1.03], [0.086, 0.081, 5.072], [0.017, 1.431, 7.114], [1.998, 2.854, 7.115], [2.013, 4.213, 5.054], [0.013, 5.559, 1.098], [0.019, 7.031, 3.022], [2.003, 8.486, 3.039], [2.015, 9.911, 1.027], [-0.002, 5.583, 4.981], [0.014, 7.037, 7.111], [2.081, 8.567, 7.096], [2.019, 9.92, 5.054], [3.996, 0.028, 1.033], [3.982, 1.43, 3.03], [5.98, 2.809, 3.043], [5.978, 4.21, 1.03], [3.918, 0.106, 5.059], [3.982, 1.434, 7.116], [5.997, 2.832, 7.098], [5.98, 4.212, 5.054], [3.977, 5.636, 1.015], [3.983, 7.037, 3.025], [5.998, 8.403, 2.956], [5.98, 9.907, 1.036], [3.996, 5.66, 5.07], [3.974, 7.044, 7.116], [5.904, 8.486, 7.195], [5.984, 9.902, 5.057]]}}, "superlattice_before_relaxing": {"cell_A": [[7.995, 0.0, 0.0], [0.0, 11.306, 0.0], [0.0, 0.0, 32.214]], "symbols": ["Al", "As", "Ga", "As", "Ga", "As", "Al", "As", "Ga", "As", "Ga", "As", "Ga", "As", "Ga", "As", "Ga", "As", "Ga", "As", "Ga", "As", "Ga", "As", "Ga", "As", "Ga", "As", "Ga", "As", "Ga", "As", "Al", "As", "Ga", "As", "Ga", "As", "Al", "As", "Ga", "As", "Ga", "As", "Ga", "As", "Ga", "As", "Ga", "As", "Ga", "As", "Ga", "As", "Ga", "As", "Ga", "As", "Ga", "As", "Ga", "As", "Ga", "As", "Ge", "Ge", "Ge", "Ge", "Ge", "Ge", "Ge", "Ge", "Ge", "Ge", "Ge", "Ge", "Ge", "Sn", "Ge", "Ge", "Ge", "Ge", "Ge", "Ge", "Ge", "Ge", "Ge", "Ge", "Ge", "Ge", "Ge", "Ge", "Ge", "Ge", "Ge", "Sn", "Ge", "Ge", "Ge", "Ge", "Ge", "Ge", "Ge", "Ge", "Ge", "Ge", "Ge", "Ge", "Ge", "Sn", "Ge", "Ge", "Ge", "Ge", "Ge", "Ge", "Ge", "Ge", "Ge", "Ge", "Ge", "Ge", "Ge", "Ge", "Ge", "Ge", "Ge", "Sn"], "positions_A": [[7.992, 11.306, 0.998], [0.0, 1.414, 2.996], [1.999, 2.831, 3.0], [1.999, 4.24, 0.998], [7.993, 0.001, 4.995], [0.001, 1.414, 6.995], [1.998, 2.828, 6.992], [2.0, 4.242, 4.997], [7.994, 5.654, 1.002], [7.993, 7.068, 2.997], [2.001, 8.478, 2.997], [1.997, 9.893, 0.999], [0.0, 5.655, 4.994], [0.0, 7.066, 6.994], [2.001, 8.478, 6.994], [1.999, 9.893, 4.996], [3.999, 11.301, 0.999], [3.997, 1.413, 2.997], [5.996, 2.828, 3.0], [5.996, 4.239, 1.0], [3.999, 11.304, 4.996], [3.995, 1.413, 6.994], [5.995, 2.825, 6.992], [5.995, 4.242, 4.996], [3.997, 5.654, 1.001], [3.999, 7.067, 2.999], [5.994, 8.478, 2.997], [5.998, 9.891, 1.0], [3.998, 5.655, 4.993], [3.997, 7.064, 6.993], [5.994, 8.478, 6.994], [5.996, 9.891, 4.995], [7.992, 11.306, 8.991], [0.0, 1.414, 10.989], [1.999, 2.831, 10.993], [1.999, 4.24, 8.991], [7.993, 0.001, 12.988], [0.001, 1.414, 14.988], [1.998, 2.828, 14.985], [2.0, 4.242, 12.991], [7.994, 5.654, 8.995], [7.993, 7.068, 10.991], [2.001, 8.478, 10.99], [1.997, 9.893, 8.992], [0.0, 5.655, 12.987], [0.0, 7.066, 14.987], [2.001, 8.478, 14.987], [1.999, 9.893, 12.989], [3.999, 11.301, 8.992], [3.997, 1.413, 10.991], [5.996, 2.828, 10.993], [5.996, 4.239, 8.993], [3.999, 11.304, 12.989], [3.995, 1.413, 14.987], [5.995, 2.825, 14.985], [5.995, 4.242, 12.989], [3.997, 5.654, 8.995], [3.999, 7.067, 10.992], [5.994, 8.478, 10.991], [5.998, 9.891, 8.994], [3.998, 5.655, 12.987], [3.997, 7.064, 14.986], [5.994, 8.478, 14.987], [5.996, 9.891, 12.988], [0.003, 0.004, 17.002], [0.017, 1.43, 19.016], [2.016, 2.832, 19.013], [2.012, 4.209, 17.016], [0.086, 0.081, 21.058], [0.017, 1.431, 23.101], [1.998, 2.854, 23.101], [2.013, 4.213, 21.04], [0.013, 5.559, 17.084], [0.019, 7.031, 19.009], [2.003, 8.486, 19.026], [2.015, 9.911, 17.013], [7.993, 5.583, 20.968], [0.014, 7.037, 23.098], [2.081, 8.567, 23.083], [2.019, 9.92, 21.04], [3.996, 0.028, 17.02], [3.982, 1.43, 19.016], [5.98, 2.809, 19.029], [5.978, 4.21, 17.016], [3.918, 0.106, 21.045], [3.982, 1.434, 23.103], [5.997, 2.832, 23.085], [5.98, 4.212, 21.04], [3.977, 5.636, 17.001], [3.983, 7.037, 19.012], [5.998, 8.403, 18.943], [5.98, 9.907, 17.023], [3.996, 5.66, 21.056], [3.974, 7.044, 23.103], [5.904, 8.486, 23.182], [5.984, 9.902, 21.043], [0.003, 0.004, 25.115], [0.017, 1.43, 27.129], [2.016, 2.832, 27.127], [2.012, 4.209, 25.13], [0.086, 0.081, 29.172], [0.017, 1.431, 31.214], [1.998, 2.854, 31.214], [2.013, 4.213, 29.154], [0.013, 5.559, 25.198], [0.019, 7.031, 27.122], [2.003, 8.486, 27.139], [2.015, 9.911, 25.127], [7.993, 5.583, 29.081], [0.014, 7.037, 31.211], [2.081, 8.567, 31.196], [2.019, 9.92, 29.154], [3.996, 0.028, 25.133], [3.982, 1.43, 27.13], [5.98, 2.809, 27.143], [5.978, 4.21, 25.13], [3.918, 0.106, 29.159], [3.982, 1.434, 31.216], [5.997, 2.832, 31.198], [5.98, 4.212, 29.153], [3.977, 5.636, 25.115], [3.983, 7.037, 27.125], [5.998, 8.403, 27.056], [5.98, 9.907, 25.136], [3.996, 5.66, 29.17], [3.974, 7.044, 31.216], [5.904, 8.486, 31.295], [5.984, 9.902, 29.157]]}, "superlattice_after_relaxing": {"cell_A": [[7.995, 0.0, 0.0], [0.0, 11.306, 0.0], [0.0, 0.0, 32.214]], "symbols": ["Al", "As", "Ga", "As", "Ga", "As", "Al", "As", "Ga", "As", "Ga", "As", "Ga", "As", "Ga", "As", "Ga", "As", "Ga", "As", "Ga", "As", "Ga", "As", "Ga", "As", "Ga", "As", "Ga", "As", "Ga", "As", "Al", "As", "Ga", "As", "Ga", "As", "Al", "As", "Ga", "As", "Ga", "As", "Ga", "As", "Ga", "As", "Ga", "As", "Ga", "As", "Ga", "As", "Ga", "As", "Ga", "As", "Ga", "As", "Ga", "As", "Ga", "As", "Ge", "Ge", "Ge", "Ge", "Ge", "Ge", "Ge", "Ge", "Ge", "Ge", "Ge", "Ge", "Ge", "Sn", "Ge", "Ge", "Ge", "Ge", "Ge", "Ge", "Ge", "Ge", "Ge", "Ge", "Ge", "Ge", "Ge", "Ge", "Ge", "Ge", "Ge", "Sn", "Ge", "Ge", "Ge", "Ge", "Ge", "Ge", "Ge", "Ge", "Ge", "Ge", "Ge", "Ge", "Ge", "Sn", "Ge", "Ge", "Ge", "Ge", "Ge", "Ge", "Ge", "Ge", "Ge", "Ge", "Ge", "Ge", "Ge", "Ge", "Ge", "Ge", "Ge", "Sn"], "positions_A": [[7.997, 11.272, 0.974], [-0.005, 1.318, 3.016], [2.006, 2.71, 3.032], [2.017, 4.158, 1.063], [7.992, -0.089, 5.016], [0.002, 1.329, 7.013], [1.998, 2.742, 6.999], [1.996, 4.159, 5.006], [8.002, 5.531, 1.097], [7.99, 6.982, 3.056], [2.003, 8.387, 2.994], [2.021, 9.874, 1.016], [-0.0, 5.575, 5.045], [0.0, 6.98, 7.038], [2.0, 8.39, 7.005], [1.996, 9.802, 5.0], [3.994, 11.327, 0.975], [3.999, 1.315, 3.048], [5.985, 2.726, 3.009], [5.973, 4.165, 1.017], [3.999, 11.206, 5.031], [3.994, 1.328, 7.017], [5.994, 2.739, 6.997], [5.997, 4.159, 4.998], [3.983, 5.619, 0.973], [4.0, 6.978, 3.013], [5.99, 8.393, 3.032], [5.973, 9.878, 1.073], [3.997, 5.569, 5.011], [3.996, 6.976, 7.013], [5.994, 8.387, 7.016], [5.998, 9.802, 5.025], [7.992, 11.223, 9.01], [0.0, 1.331, 11.01], [1.999, 2.744, 10.99], [1.999, 4.152, 8.995], [7.991, -0.094, 13.004], [-0.009, 1.353, 14.995], [2.0, 2.76, 14.996], [2.0, 4.149, 12.985], [7.995, 5.563, 9.024], [7.994, 6.983, 11.01], [2.0, 8.394, 10.994], [1.996, 9.811, 8.999], [-0.002, 5.559, 12.997], [-0.002, 7.027, 14.961], [1.997, 8.454, 15.034], [1.999, 9.806, 12.992], [3.998, 11.218, 9.016], [3.996, 1.331, 11.011], [5.995, 2.742, 10.997], [5.995, 4.152, 8.999], [4.0, 11.21, 13.0], [4.007, 1.352, 14.987], [5.996, 2.8, 15.044], [5.994, 4.148, 12.995], [3.996, 5.566, 9.015], [3.997, 6.981, 11.012], [5.994, 8.39, 10.985], [5.997, 9.81, 9.001], [3.998, 5.562, 13.008], [3.999, 7.027, 14.988], [5.997, 8.46, 15.005], [5.995, 9.803, 12.967], [0.002, 0.021, 17.065], [0.023, 1.534, 19.013], [2.009, 2.955, 18.986], [1.998, 4.26, 16.936], [0.088, 0.17, 21.044], [0.017, 1.519, 23.085], [1.999, 2.943, 23.094], [2.017, 4.298, 21.034], [0.017, 5.674, 16.998], [0.021, 7.125, 18.957], [2.002, 8.575, 19.045], [1.995, 9.908, 16.994], [7.992, 5.66, 20.913], [0.014, 7.125, 23.047], [2.082, 8.657, 23.078], [2.024, 10.014, 21.044], [3.997, 0.006, 17.045], [3.977, 1.531, 18.97], [5.987, 2.911, 19.019], [5.999, 4.275, 16.989], [3.918, 0.208, 21.01], [3.984, 1.524, 23.078], [5.999, 2.921, 23.083], [5.977, 4.292, 21.038], [3.983, 5.666, 17.034], [3.981, 7.125, 19.005], [5.997, 8.488, 18.925], [6.001, 9.911, 16.952], [3.999, 5.745, 21.044], [3.976, 7.136, 23.085], [5.904, 8.579, 23.169], [5.981, 9.994, 21.025], [0.004, 0.094, 25.095], [0.016, 1.519, 27.103], [2.016, 2.922, 27.124], [2.014, 4.3, 25.123], [0.088, 0.182, 29.145], [0.02, 1.464, 31.218], [1.993, 2.898, 31.169], [2.014, 4.32, 29.146], [0.015, 5.656, 25.163], [0.018, 7.124, 27.095], [2.003, 8.575, 27.131], [2.015, 9.999, 25.121], [7.991, 5.687, 29.059], [0.02, 7.048, 31.251], [2.075, 8.592, 31.139], [2.018, 10.018, 29.14], [3.995, 0.115, 25.105], [3.983, 1.517, 27.101], [5.98, 2.899, 27.131], [5.98, 4.304, 25.121], [3.919, 0.201, 29.134], [3.978, 1.478, 31.214], [6.002, 2.861, 31.134], [5.979, 4.313, 29.138], [3.979, 5.728, 25.095], [3.984, 7.129, 27.102], [5.998, 8.498, 27.06], [5.982, 9.996, 25.131], [3.999, 5.762, 29.144], [3.967, 7.073, 31.225], [5.908, 8.505, 31.279], [5.988, 9.994, 29.174]]}, "run_times": ["r²SCAN+rVV10 relaxation of a strained layer in VASP, 2 runs (32 atoms): 970 to 2,097 s each on 16 vCPUs (Intel Xeon).", "r²SCAN and HSE06 levels of a strained layer in VASP, 2 runs (32 atoms): 1,601 to 3,960 s each on 16 vCPUs (AMD EPYC).", "r²SCAN levels of a strained layer, without and with spin–orbit coupling, in VASP, 2 runs (32 atoms): 440 to 1,164 s each on 16 vCPUs (AMD EPYC).", "r²SCAN relaxation of the superlattice in VASP (128 atoms): 2,515 s on 60 vCPUs (AMD EPYC)."]}